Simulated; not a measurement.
{"material": "Pm-3m LaMg(100) on P6₃/mmc Co(10-10)", "family": "joints between two conductors", "design": {"substrate": "Co", "film": "LaMg", "fit": 1}, "method": "One abrupt interface between two stoichiometric slabs in vacuum, at 0 K, with the film strained to the substrate. Indices are on the axes of each space group's standard setting. Each crystal was relaxed beforehand in r²SCAN+rVV10 in VASP. The learned potential PET-MAD ranked its faces and endings, and with D3 chose the arrangement, and but for magnetic metals and some other magnets set the film's thinning and inner displacements and each slab's far face, which DFT holds as they are. r²SCAN+rVV10 in our DFT code (PAW, 480 eV, dipole correction) relaxed up to 6 Å on each side of the interface, and the same atoms of each slab alone, for up to three pairs of endings. The values are those of the pair with the highest work of separation less the cost of its two cuts, which is the potential's less what the bare slabs gain in DFT.", "check_against_measurements": {"summary": "The works were compared with published values for 30 pairs. The 6 pairs of solid elements, whose values rest on estimated surface energies, were 0.27 J/m² off (root mean square), but the 24 of a metal on a carbide, nitride or boride, mostly measured as liquid drops and then raised by 28% (the median by which the solid metals' calculated surface energies exceed their liquids' measured surface tensions), were 1.3 J/m² too high on average, and their differences hardly beat predicting none (1.15 against 1.26 J/m²). The work functions of 41 faces, nearly all of elements, were 0.31 eV off, and 0.11 eV too low on average. Works between other compounds, and the distance, are unchecked. About a fifth of the library was added after this comparison: most of its magnets, ordered alloys and semimetals, every crystal of over 24 atoms, and those with Pr, Nd or a noble gas.", "properties": {"work of separation": {"bar": "missed, with an error in a change of 1.18 J/m², against a bar of 0.45 and 1.44 for predicting no change", "least_change_taken_as_resolved": "1.45 J/m²"}, "contact potential": {"bar": "missed, with an error in a change of 0.41 eV, against a bar of 0.30 and 0.82 for predicting no change", "least_change_taken_as_resolved": "0.45 eV"}}}, "warnings": ["Nothing tests how far the two crystals would react in time, or whether this interface could be grown. Other faces, endings or oxygen contents can give very different values."], "substrate": {"formula": "Co", "space_group": "P6_3/mmc", "lattice_lengths_A": [2.466, 2.466, 4.003], "face": "(10-10)", "cells_in_the_ending": 1, "outer_planes_before_relaxing": "Co, Co at 0.7 Å, Co at 2.1 Å, Co at 2.8 Å", "bare_work_function_eV": 4.83}, "film": {"formula": "LaMg", "space_group": "Pm-3m", "lattice_lengths_A": [3.963, 3.963, 3.963], "face": "(100)", "cells_in_the_ending": 1, "outer_planes_before_relaxing": "La, Mg at 2.0 Å", "on_the_relaxed_bare_face": "each element's outermost atom lies at a depth of 0.0 Å for La and 1.8 Å for Mg", "note": "The lattice lengths are the unstrained crystal's, and the bare levels the strained film's.", "bare_work_function_eV": 2.52}, "fit": "3 cells of LaMg(100) on 5 of Co(10-10), with [010] along [0001], in 49.4 Å² and 78 atoms; the film is strained by +3.7% and +1.0% in the plane and −4.0% along its normal", "values": {"work_of_separation_J_per_m2": 3.07, "shortest_distance_across_A": 2.74, "contact_potential_eV": -2.31}, "standard_errors": {}, "definitions": {"work_of_separation_J_per_m2": "The energy to part the interface into two relaxed slabs, with the film still strained.", "shortest_distance_across_A": "The shortest distance between an atom of the substrate and one of the film.", "contact_potential_eV": "The film's work function less the substrate's, on the bare faces that join."}, "search": ["the learned potential PET-MAD, with D3's dispersion, relaxed 32 placings of 2 pairs of endings, and has a work of separation of 4.17 J/m² for this one", "Co ends, before relaxing and in one cell of its face, in Co, Co at 0.7 Å, Co at 2.1 Å, Co at 2.8 Å", "LaMg ends, before relaxing and in one cell of its face, in La, Mg at 2.0 Å", "the potential has no spin, and was given Ni in place of Co", "in the search, ferromagnetic Co kept its bulk's structure throughout"], "other_endings": ["in the same DFT with LaMg ending in Mg, La at 2.0 Å, which ranks 0.35 J/m² behind: contact potential −1.27 eV and work of separation 2.73 J/m², with a bare work function of 3.56 eV for LaMg and Mg–Co nearest across (its joined cell's furthest atom, of Mg, moved 0.28 Å)"], "bonding": "shortest distance across 2.74 Å (La–Co, the film's atom first); contacts within 1.17 times their covalent radii and 0.7 Å of both atoms' shortest: La–Co 34.4 per nm² at 2.74–3.53 Å", "structure": {"cell_A": [[0.0, 4.003, 0.0], [-12.331, 0.0, 0.0], [0.0, 0.0, 36.0]], "symbols": "Co Co Co Co Co Co Co Co Co Co Co Co Co Co Co Co Co Co Co Co Co Co Co Co Co Co Co Co Co Co Co Co Co Co Co Co Co Co Co Co Co Co Co Co Co Co Co Co Co Co Co Co Co Co Co Co Co Co Co Co Mg La Mg La Mg La Mg La Mg La Mg La Mg La Mg La Mg La", "substrate_atoms": 60, "positions_from_the_learned_potential_A": [[-8.63, 3.0, 6.55], [-9.86, 1.0, 7.26], [-7.4, 3.0, 8.69], [-8.63, 1.0, 9.4], [-8.63, 3.0, 10.82], [-9.86, 1.0, 11.53], [-7.4, 3.0, 12.96], [-8.63, 1.0, 13.67], [-8.63, 3.0, 15.09], [-9.86, 1.0, 15.8], [-7.4, 3.0, 17.23], [-8.63, 1.0, 17.94], [-6.17, 3.0, 6.55], [-7.4, 1.0, 7.26], [-4.93, 3.0, 8.69], [-6.17, 1.0, 9.4], [-6.17, 3.0, 10.82], [-7.4, 1.0, 11.53], [-4.93, 3.0, 12.96], [-6.17, 1.0, 13.67], [-6.17, 3.0, 15.09], [-7.4, 1.0, 15.8], [-4.93, 3.0, 17.23], [-6.17, 1.0, 17.94], [-3.7, 3.0, 6.55], [-4.93, 1.0, 7.26], [-2.47, 3.0, 8.69], [-3.7, 1.0, 9.4], [-3.7, 3.0, 10.82], [-4.93, 1.0, 11.53], [-2.47, 3.0, 12.96], [-3.7, 1.0, 13.67], [-3.7, 3.0, 15.09], [-4.93, 1.0, 15.8], [-2.47, 3.0, 17.23], [-3.7, 1.0, 17.94], [-1.23, 3.0, 6.55], [-2.47, 1.0, 7.26], [-0.0, 3.0, 8.69], [-1.23, 1.0, 9.4], [-1.23, 3.0, 10.82], [-2.47, 1.0, 11.53], [-0.0, 3.0, 12.96], [-1.23, 1.0, 13.67], [-1.23, 3.0, 15.09], [-2.47, 1.0, 15.8], [-0.0, 3.0, 17.23], [-1.23, 1.0, 17.94], [-11.1, 3.0, 6.55], [-12.33, 1.0, 7.26], [-9.86, 3.0, 8.69], [-11.1, 1.0, 9.4], [-11.1, 3.0, 10.82], [-12.33, 1.0, 11.53], [-9.86, 3.0, 12.96], [-11.1, 1.0, 13.67], [-11.1, 3.0, 15.09], [-12.33, 1.0, 15.8], [-9.86, 3.0, 17.23], [-11.1, 1.0, 17.94], [-9.43, 1.0, 29.45], [-11.49, 3.01, 27.56], [-9.43, 1.0, 25.66], [-11.49, 3.0, 23.8], [-9.44, 1.0, 21.89], [-11.49, 3.0, 19.73], [-5.32, 1.0, 29.45], [-7.38, 3.01, 27.56], [-5.32, 1.0, 25.66], [-7.38, 3.0, 23.78], [-5.32, 1.0, 21.89], [-7.37, 3.01, 19.73], [-1.21, 1.0, 29.45], [-3.27, 3.01, 27.56], [-1.21, 1.0, 25.66], [-3.27, 3.01, 23.8], [-1.21, 1.0, 21.89], [-3.26, 3.01, 19.73]], "relaxed_positions_A": [[-8.63, 3.0, 6.55], [-9.86, 1.0, 7.26], [-7.4, 3.0, 8.69], [-8.63, 1.0, 9.4], [-8.63, 3.0, 10.82], [-9.86, 1.0, 11.53], [-7.39, 3.0, 12.94], [-8.62, 1.0, 13.67], [-8.63, 3.0, 15.08], [-9.86, 1.0, 15.77], [-7.39, 3.0, 17.17], [-8.7, 1.0, 17.92], [-6.17, 3.0, 6.55], [-7.4, 1.0, 7.26], [-4.93, 3.0, 8.69], [-6.17, 1.0, 9.4], [-6.17, 3.0, 10.82], [-7.4, 1.0, 11.53], [-4.93, 3.0, 12.95], [-6.18, 1.0, 13.67], [-6.15, 3.0, 15.08], [-7.39, 1.0, 15.84], [-4.95, 3.0, 17.23], [-6.07, 1.0, 17.92], [-3.7, 3.0, 6.55], [-4.93, 1.0, 7.26], [-2.47, 3.0, 8.69], [-3.7, 1.0, 9.4], [-3.7, 3.0, 10.82], [-4.93, 1.0, 11.53], [-2.46, 3.0, 12.95], [-3.7, 1.0, 13.65], [-3.7, 3.0, 15.09], [-4.93, 1.0, 15.76], [-2.41, 3.0, 17.2], [-3.69, 1.0, 17.89], [-1.23, 3.0, 6.55], [-2.47, 1.0, 7.26], [0.0, 3.0, 8.69], [-1.23, 1.0, 9.4], [-1.23, 3.0, 10.82], [-2.47, 1.0, 11.53], [0.01, 3.0, 12.95], [-1.23, 1.0, 13.67], [-1.22, 3.0, 15.08], [-2.46, 1.0, 15.78], [-0.04, 3.0, 17.2], [-1.22, 1.0, 17.93], [-11.1, 3.0, 6.55], [-12.33, 1.0, 7.26], [-9.86, 3.0, 8.69], [-11.1, 1.0, 9.4], [-11.1, 3.0, 10.82], [-12.33, 1.0, 11.53], [-9.86, 3.0, 12.95], [-11.1, 1.0, 13.65], [-11.08, 3.0, 15.09], [-12.33, 1.0, 15.78], [-9.83, 3.0, 17.23], [-11.1, 1.0, 17.89], [-9.41, 1.0, 29.61], [-11.47, 3.01, 27.72], [-9.41, 1.01, 25.82], [-11.47, 3.01, 23.84], [-9.38, 1.01, 22.03], [-11.41, 3.01, 19.9], [-5.3, 1.0, 29.61], [-7.36, 3.01, 27.72], [-5.3, 1.01, 25.82], [-7.35, 3.01, 23.86], [-5.32, 1.01, 22.03], [-7.36, 3.01, 19.91], [-1.19, 1.0, 29.61], [-3.25, 3.01, 27.72], [-1.19, 1.01, 25.82], [-3.24, 3.01, 23.84], [-1.19, 1.01, 21.97], [-3.3, 3.01, 19.89]], "largest_force_eV_per_A": 0.04}, "run_times": ["structure search with the learned potential PET-MAD and D3 (78 atoms): 124 s on 16 vCPUs (AMD EPYC).", "r²SCAN+rVV10 relaxation of a slab in our DFT code, 3 runs (60 to 78 atoms): 143 to 3,910 s each on 16 vCPUs (Intel Xeon).", "r²SCAN+rVV10 single point of a slab in our DFT code, 2 runs (78 atoms): 521 to 541 s each on 60 vCPUs (Intel Xeon).", "r²SCAN+rVV10 single point of a slab in our DFT code (60 atoms): 272 s on 16 vCPUs (AMD EPYC).", "r²SCAN+rVV10 relaxation of a slab in our DFT code, 2 runs (18 atoms): 82 to 145 s each on 16 vCPUs (Intel Xeon).", "r²SCAN+rVV10 single point of a slab in our DFT code, 2 runs (18 atoms): 62 to 90 s each on 16 vCPUs (Intel Xeon).", "a step, with no result as it stopped with an error, 4 runs: 1,013 to 1,441 s each on 16 vCPUs (Intel Xeon)."]}